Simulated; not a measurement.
{"formula": "Bi2Ge2Te5", "space_group": "R3m", "property": "electronic permittivity and Born charges", "method": {"name": "HSE06 perturbation theory, with the ions held, on the structure from r²SCAN+rVV10", "program": "dft", "known_error": "In our tests of HSE06 on 19 crystals without moments, the electronic permittivity was typically 2% from the measured one, and at worst 35% too low."}, "notes": ["The structure's stability wasn't tested in HSE06.", "The remaining notes are on the crystal's structure and ground state.", "Without spin–orbit coupling, the gap in r²SCAN+rVV10 of a compound of Pb, Bi or Po can be far wider than the real one, as it is in PbTe and Bi₂Te₃.", "With spin–orbit coupling a gap in r²SCAN+rVV10 is usually too narrow, so it needn't be nearer the real one than the gap without."], "caution": "Some of these results are doubtful; see the notes after them.", "values": {"electronic_permittivity": null, "refractive_index": null, "principal_refractive_indices": null, "birefringence": null, "reflectance_below_the_gap": null, "electronic_polarisability_Å3_per_formula_unit": null, "electronic_permittivity_tensor": null, "born_charges_e": null}, "structure": {"cell": {"a": 4.264, "c": 54.364}, "sites": [["Bi", "3a", 0, 0, 0], ["Bi", "3a", 0, 0, 0.4108], ["Ge", "3a", 0, 0, 0.1944], ["Ge", "3a", 0, 0, 0.5936], ["Te", "3a", 0, 0, 0.1099], ["Te", "3a", 0, 0, 0.2999], ["Te", "3a", 0, 0, 0.5025], ["Te", "3a", 0, 0, 0.7045], ["Te", "3a", 0, 0, 0.9013]], "relaxed_in": "r²SCAN+rVV10", "starting_structure": "a calculated one from the Alexandria database"}, "ground_state": {"method": "r²SCAN+rVV10", "program": "dft", "energy_above_hull_meV_per_atom": 48, "magnetic_order": "none"}, "notes_on_the_results": {"notes": ["The numbers that follow are only as calculated, and are too unsure to count as results. The response to a field didn't converge with the k-points of our usual mesh, and no finer one was run.", "Electronic permittivity ε∞, with the ions held: 25.12 in the plane of a and b and 17.49 along c, with a mean of 22.58. Well below the gap and above the vibrations, the mean gives a refractive index of 4.751, and the birefringence is 0.830, with the lower index for a field along c.", "Born charges in e, as means over directions, with their range over an element's sites: Bi +5.36 to +6.63, Ge +2.77 to +3.03, Te −5.52 to −2.56.", "Where the gap without exact exchange is narrow or closed, as it is here, HSE06's electronic permittivity can be far off.", "Spin–orbit coupling closes the gap in r²SCAN+rVV10, so these values, which leave it out, may be far off.", "The remaining notes are on the crystal's structure and ground state.", "Another structure of this formula, one from the Materials Project in space group P-3m1, lies 12 meV per atom below the crystal.", "Spin–orbit coupling takes the ground state's density of states at the Fermi level from 0.00 to 0.04 per eV per atom."]}, "run_times": {"this_property": ["HSE06 single point (9 atoms, 25 k-points): 23 s on 16 vCPUs (AMD EPYC).", "HSE06 DFPT permittivity and Born charges with their ground state (9 atoms, 25 k-points): 9.6 min on 32 vCPUs (AMD EPYC).", "Together these used 5.2 vCPU-hours."]}}